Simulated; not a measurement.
{"step": "CHCHCHCHCHO* → CHCHCHCHCO* + H*", "face": "Pt(111)", "about": "Part of a network of reactions for the thermal atomic layer deposition of Pt on itself. The slab was cut from the crystal at rev-vdW-DF2's lattice (a = 3.954 Å), and is 6.8 Å thick, with its lowest 50% of atoms held. In rev-vdW-DF2's tests of this slab with Cl, CO and an adatom, a finer k-mesh than the energies' moved an energy of adsorption by up to 0.02 eV (1.5%), a wider cell (where the site was the same) by 0.03 eV (1.7%), and more held layers by 0.04 eV (2.7%), where the percentages are of those energies' mean size.", "method": "Plane-wave PAW DFT in our DFT code. rev-vdW-DF2 made the structures and vibrations, from starts that learned potentials proposed, and r²SCAN+rVV10, optB88-vdW and RPBE are single points on those structures. optB88-vdW is close kin to rev-vdW-DF2, so their agreement shows little, and RPBE has no dispersion, so it binds large fragments too weakly. A star marks what is adsorbed. Each fragment is alone in its cell on a clean face, where a film that grows is crowded and rough. Energies are electronic, with no zero-point energy unless they say so. The slab is Pt76, with its lowest 38 atoms held, in a cell of 1.29 nm² by 22.5 Å, with a dipole correction. Its k-mesh is 2×2 shifted for structures and 3×3 shifted for energies, which are extrapolated from a Gaussian smearing of 0.2 eV. Each energy had a search for lower electronic states. rev-vdW-DF2's also tested for a magnet, and the other methods have spin only where it found one. Wavenumbers are with the slab held still, so by the reduced mass the stretch of a bond to one of its atoms is too low, by up to about half where that atom is much the lighter. Reactants and products are each at their lowest found, and apart, from runs that aren't among those timed here. Atoms count as bonded within 1.22 times the sum of their covalent radii plus 0.1 Å, and hollows of different stacking aren't told apart.", "search": "The learned potential PET-MAD began 18 scans and 40 guesses with the bonds half made, and refined the lowest, which it also tried at 24 other places. Another learned potential climbed from 32 copies of the lowest tops. DFT tried 3 of the lowest paths, and a lower one may exist. Moves between sites and conformers are taken to be faster than the step. One calculator jumped between all these structures, which is the likely cause of any warning on its trajectory's energy.", "known_errors": ["Against 15 barriers of small molecules on Ru, Rh, Ir and NiAl, derived from measurements (three are those of functionals that match molecular beams, one of them RPBE), the mean absolute error was 0.41 eV (46% of the mean size) in rev-vdW-DF2, 0.50 (55%) in r²SCAN+rVV10, 0.35 (39%) in optB88-vdW and 0.16 (18%) in RPBE. On average rev-vdW-DF2 put the 7 from the gas 0.56 eV (77%) too low, the 5 splittings on the surface 0.29 eV (31%) too low and the 3 recombinations 0.28 eV (22%) too high. In rev-vdW-DF2, 29 differences between them of over 0.2 eV (0.87 on average) were 58% off, and 86% had the right sign. So rev-vdW-DF2 missed our pass mark (0.2 eV and 25%, with differences under 50% off and 85% right in sign). RPBE met it. Trends between faces are barely tested. No measured case had a halogen, a precursor or a large ligand, or was on Mo or a silicide.", "A random 162 steps were searched again on PET-MAD alone, about three times as hard and from another seed. In rev-vdW-DF2 its top was over 0.1 eV lower (about 14% of a typical barrier) in 24, and that much higher in 11. Only 10 of the lower ones were converged saddles that lead to the products, and those were at most 0.5 eV lower.", "As a test of the program alone, VASP made r²SCAN+rVV10 single points on the same structures for 1099 steps of smaller fragments without spin. Its barriers differed from our DFT code's by a mean 0.004 eV (0.6% of their mean size), and by at most 0.03."], "outcome": "The top is a saddle that was converged on DFT's forces, with a negative curvature along its mode. DFT relaxations from its two sides gave the structures before and after it. Those could stop at 0.05 eV/Å, so either may be a shelf and no true minimum.", "top_above_the_reactants_eV": {"rev-vdW-DF2": 0.44, "r²SCAN+rVV10": 0.4, "optB88-vdW": 0.57, "RPBE": 0.6, "range": "0.20 eV, 40% of their mean size (0.17 eV without RPBE)"}, "reaction_energy_eV": {"rev-vdW-DF2": -0.53, "r²SCAN+rVV10": -0.64, "optB88-vdW": -0.39, "RPBE": -0.37, "range": "0.27 eV, 56% of their mean size (0.25 eV without RPBE)", "signs": "agree"}, "rates": {"about": "By transition-state theory, at kT/h over the highest in free energy of the top and the two sides, with no tunnelling, diffusion or count of equivalent paths. Where two fragments meet, a constant is per site, and is to be multiplied by both coverages. The adsorbate's atoms vibrate harmonically on a rigid slab, with imaginary modes and those under 50 cm⁻¹ raised to that, which understates the entropy of what is loosely bound.", "°C": [200, 300, 400], "forward": {"rev-vdW-DF2_zero_point_change_to_the_top_eV": -0.15, "rev-vdW-DF2_prefactor_over_the_top_at_300_°C_per_s": "2.0e+12", "log10_rate_constant_per_s": {"rev-vdW-DF2": [9.1, 9.7, 10.2], "r²SCAN+rVV10": [9.6, 10.1, 10.5], "optB88-vdW": [7.8, 8.6, 9.2], "RPBE": [7.5, 8.4, 9.0], "range": [2.1, 1.7, 1.5], "range_without_RPBE": [1.8, 1.5, 1.3]}}, "backward": {"rev-vdW-DF2_zero_point_change_to_the_top_eV": 0.02, "rev-vdW-DF2_prefactor_over_the_top_at_300_°C_per_s": "9.1e+12", "log10_rate_constant_per_s": {"rev-vdW-DF2": [2.4, 4.3, 5.6], "r²SCAN+rVV10": [1.6, 3.6, 5.0], "optB88-vdW": [2.6, 4.4, 5.7], "RPBE": [2.4, 4.3, 5.6], "range": [1.0, 0.8, 0.7], "range_without_RPBE": [1.0, 0.8, 0.7]}}}, "in_rev-vdW-DF2": {"apart": {"CHCHCHCHCHO*": "C to 2 Pt; C to 1 Pt (×3)", "CHCHCHCHCO*": "C to 2 Pt; C to 1 Pt (×4)", "H*": "H to 3 Pt"}, "along_the_path": {"before": {"eV_against_the_top_on_the_structures_mesh": -0.16, "parting_C9–H10_Å": 1.17, "bonded": "C to 2 Pt; C to 1 Pt (×3)"}, "top": {"eV_against_the_top_on_the_structures_mesh": 0.0, "parting_C9–H10_Å": 1.45, "bonded": "C to 2 Pt; C to 1 Pt (×4); H to 1 Pt"}, "after": {"eV_against_the_top_on_the_structures_mesh": -0.9, "parting_C9–H10_Å": 4.0, "bonded": "C to 2 Pt; C to 1 Pt (×4); H to 3 Pt"}}, "at_the_top": {"bonds_to_the_slab_Å": {"C1–Pt(s)": [1.99, 2.25], "C3–Pt(s)": [2.17], "C5–Pt(s)": [2.1], "C7–Pt(s)": [2.12], "C9–Pt(s)": [2.31], "H10–Pt(s)": [1.66]}, "own_bonds_Å": {"C1–C3": 1.43, "C3–C5": 1.5, "C5–C7": 1.5, "C7–C9": 1.48, "C9–O11": 1.2}, "bader_charge_e": -0.06, "bader_charges_e": {"C1": -0.15, "C3": -0.04, "C5": -0.03, "C7": -0.04, "C9": 0.94, "O11": -1.05}, "work_function_eV": {"clean": 5.95, "with_it": 5.31}, "d_band_centre_of_the_bonded_atoms_when_clean_eV": -2.18, "largest_move_of_a_slab_atom_Å": 0.16, "wavenumbers_cm-1": "521i 84 146 193 240 285 368 382 439 477 543 563 604 639 716 780 833 882 941 965 990 1025 1127 1174 1216 1266 1352 1700 1787 2923 2959 2966 2983", "structure_Å": "C1 0.00 0.00 1.64; H2 -0.64 0.71 2.18; C3 1.34 -0.14 2.10; H4 1.69 0.57 2.87; C5 2.14 -1.39 1.96; H6 1.77 -2.23 2.59; C7 3.62 -1.11 2.06; H8 3.90 -0.30 2.76; C9 4.52 -2.27 2.22; H10 3.93 -3.50 1.71; O11 5.41 -2.47 2.99; Pt(s) -0.80 -1.04 0.14; Pt(s) 1.47 0.75 0.12; Pt(s) 1.80 -2.11 0.02; Pt(s) 4.07 -0.43 0.10; Pt(s) 4.40 -3.25 0.13"}}, "run_times": ["a search for a fragment's poses with the learned potential PET-MAD (87 atoms): 528 s on 16 vCPUs (AMD EPYC).", "a search for a step's saddles with the learned potential PET-MAD (87 atoms): 1,171 s on 16 vCPUs (AMD EPYC).", "rev-vdW-DF2 search for a saddle and its ends in our DFT code, with the learned potential PET-MAD choosing the steps, 2 runs (87 atoms): 589 to 1,873 s each on 16 vCPUs (Intel Xeon).", "rev-vdW-DF2 relaxation of a slab in our DFT code (76 atoms): 85 s on 16 vCPUs (Intel Xeon).", "rev-vdW-DF2 single point on a slab in our DFT code, with a search for lower electronic states, 3 runs (76 to 87 atoms): 46 to 1,244 s each on 16 vCPUs (AMD EPYC, Intel Xeon).", "r²SCAN+rVV10 single point on a slab in our DFT code, with a search for lower electronic states, 2 runs (76 to 87 atoms): 208 to 217 s each on 16 vCPUs (AMD EPYC).", "optB88-vdW single point on a slab in our DFT code, with a search for lower electronic states, 2 runs (76 to 87 atoms): 71 to 81 s each on 16 vCPUs (AMD EPYC).", "RPBE single point on a slab in our DFT code, with a search for lower electronic states, 2 runs (76 to 87 atoms): 78 to 111 s each on 16 vCPUs (AMD EPYC, Intel Xeon).", "searches for saddles and their ends with a learned potential, and not DFT (87 atoms): 19 s on one shared H100.", "rev-vdW-DF2 force constants of an adsorbate by finite differences in our DFT code, 2 runs (87 atoms): 876 to 1,276 s each on 16 vCPUs (AMD EPYC, Intel Xeon)."]}